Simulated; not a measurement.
{"formula": "MgAl2TeSe3", "space_group": "P1", "property": "effective masses", "method": {"name": "r²SCAN+rVV10 without spin–orbit coupling or phonons, as the bare bands' conductivity masses, averaged over each edge's carriers at 300 K", "program": "The DFT code and BoltzTraP2 26.3.1", "known_error": "In our tests against HSE06 with spin–orbit coupling, r²SCAN's mean masses were 8% off for the electrons of 12 semiconductors and 13% off for the holes of nine, which were mostly too light."}, "notes": ["A carrier's mass is the harmonic mean over directions.", "The distance to the next band is the least at one k-point, among the states within 0.1 eV of the edge.", "Spin–orbit coupling on its heavy atoms can change the masses markedly.", "Coordinates of k are in the reciprocal axes of the conventional cell.", "The remaining notes are on the crystal's structure and ground state.", "The gap in r²SCAN+rVV10 is typically 20 to 30% too narrow, by our tests."], "values": {"electron_mass_mₑ": 0.39, "electron_masses_by_direction_mₑ": {"at 5° from [110]": 0.27, "at 2° from [1−10]": 0.43, "at 5° from the normal to the ab plane": 0.56}, "electron_density_of_states_mass_mₑ": 0.4, "effective_density_of_conduction_states_at_300_K_per_cm3": 6.3e+18, "conduction_bottom_at": "Γ", "distance_to_the_next_conduction_band_eV": 0.3, "hole_mass_mₑ": 1.3, "hole_masses_by_direction_mₑ": {"at 9° from [11−1]": 0.68, "at 22° from the normal to the ab plane": 1.6, "at 16° from [1−10]": 6.2}, "hole_density_of_states_mass_mₑ": 2.0, "effective_density_of_valence_states_at_300_K_per_cm3": 7.2e+19, "valence_top_at": "zone-boundary point k = (0.5, −0.5, 0)", "distance_to_the_next_valence_band_eV": 0.35}, "structure": {"cell": {"a": 5.813, "b": 5.918, "c": 6.777, "alpha": 114.17, "beta": 114.57, "gamma": 91.13}, "sites": [["Mg", "1a", 0, 0, 0], ["Al", "1a", 0.2155, 0.739, 0.4786], ["Al", "1a", 0.4734, 0.5148, 0.9916], ["Te", "1a", 0.5923, 0.1392, 0.7078], ["Se", "1a", 0.1052, 0.6082, 0.7261], ["Se", "1a", 0.372, 0.4054, 0.2553], ["Se", "1a", 0.8476, 0.8663, 0.2523]], "relaxed_in": "r²SCAN+rVV10", "starting_structure": "a calculated one from the Open Quantum Materials Database"}, "ground_state": {"method": "r²SCAN+rVV10", "program": "dft", "energy_above_hull_meV_per_atom": 11, "magnetic_order": "none"}, "run_times": {"this_property": ["r²SCAN+rVV10 single point with band energies, 5 runs (7 atoms, 4×4×4 k-mesh): from 12 s (bands at 148 k-points) to 17 s (bands at 300 k-points) on 16 vCPUs (AMD EPYC), summing to 70 s.", "BoltzTraP2, band interpolation and Boltzmann transport (7 atoms, 5 bands, 671 irreducible k-points): 10 s on 4 vCPUs (AMD EPYC).", "Together these used 19 vCPU-minutes."]}}